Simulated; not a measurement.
{"material": "amorphous SiO₂/largely crystalline HfO₂ with an oxide layer of 50% La and 50% Pr", "family": "dipole layers between amorphous silica and largely crystalline hafnia", "design": {"dopant": "Pr", "codopant": "La", "share": 50}, "added_cations_1e14_per_cm2": {"La": 3.63, "Pr": 3.63}, "method": "Learned potentials made this structure. NEP89 quenched the two films, and PET-MAD relaxed them, and then, with every mass set to 25 u, melted the middle of the stack at 5000 K, held it at 3200 K for 4.5 ps, cooled it to 1400 K in 9 ps and then to 100 K, and relaxed it. r²SCAN in our DFT code at 500 eV (PAW, Γ point, dipole correction) then relaxed it for up to 12 steps, towards 0.12 eV/Å. Atoms tagged 0 stayed where the potentials put them, and those tagged 2 moved as one body. The undoped stacks' and crystalline oxides' values were calculated beforehand in our DFT code, with the same PAW files. A threshold shift is the vacuum step of a blank, which is the same stack with a layer of HfO₂, less this stack's. The learned potential is poor for open 4f shells, so it melted La in place of Pr, and only the DFT relaxation tells the two apart. There Pr is trivalent, with its 4f electrons held in the core, so their levels are left out of the gap.", "check_against_measurements": "This method missed its check: for six elements, differences between mean shifts were 0.32 V off, where 0.25 was allowed and predicting no change gives 0.44. That supports a large change's direction, and not its size. The other quantities are unchecked. No measured shift was compared for Pr.", "limits": "There is no silicon channel, gate metal or fixed charge, and the layer was put at the interface by hand. The potentials have no explicit long-range electrostatics. PET-MAD's energies favour large dipoles more than r²SCAN's do, so it probably exaggerates differences between layers. The slab's free faces can set its gap. The melt's height is fixed by an assumed volume for each oxide, which the added thickness mostly repeats.", "note": "This is one small glass. Its step scatters from glass to glass by 0.6 to 1.2 V, depending on the layer, so only the mean of many is a prediction. A state's shares are as our DFT code divides it among the atoms, and another division would give other shares.", "caution": "Some of these results are doubtful; see the notes after them.", "zero_of_the_shifts": "The blank only adds HfO₂ to HfO₂, which should shift nothing, yet its vacuum step lies 0.26 ± 0.05 V from that of the stack with no layer, for an unknown cause. So the zero of these shifts is unsure by about that much, and those from the blank were mostly more negative than the measured ones.", "threshold_shift_of_all_cells_V": {"mean": -0.665, "standard_error": 0.074, "cells": 126, "mean_from_the_stack_with_no_layer": -0.4}, "r2SCAN": {"vacuum_step_hafnia_less_silica_eV": -1.185, "slab_gap_eV": 4.282, "highest_filled_state_shares": {"Si": 0.0, "O": 0.94, "Hf": 0.01, "Pr": 0.04, "La": 0.0}, "lowest_empty_state_shares": {"Si": 0.0, "O": 0.43, "Hf": 0.42, "Pr": 0.04, "La": 0.11}, "threshold_shift_V": 0.334, "largest_force_left_eV_per_angstrom": 0.621, "dopants": {"La": {"effective_coordination_number": 5.25, "oxygen_bond_angstrom": 2.415, "share_of_its_oxygens_on_Si": 0.35, "share_of_its_oxygens_on_Hf": 0.53}, "Pr": {"effective_coordination_number": 5.83, "oxygen_bond_angstrom": 2.431, "share_of_its_oxygens_on_Si": 0.33, "share_of_its_oxygens_on_Hf": 0.62}}, "Si_O_Si_bridges": 46, "oxygens_on_one_Si": 6, "O_O_bonds": 0}, "structure_from_the_learned_potentials": {"cell_angstrom": [10.5, 10.5, 30.0], "elements": "Si O Si O O O O O O Si O O O O Si Si O Si O Si O O O O Si O Si Si O O Si O O Si Si Si O O O Si O Si O O O Si Si Si Si O O O O O O O O O O O Si Si O O Si O O Si O O O O O O O Hf Hf O O Hf O O O Hf O O Hf O Hf O O Hf O Hf O O Hf Hf O O Hf O O Hf O O O O Hf Hf Hf O O O O O Hf O Hf O O O O O O O O Hf Hf O O O Hf Hf Hf O O O O O O Hf Hf O Pr O O O Pr La La Pr O O La O La O O Pr O O O O", "tags": "00010100001101010001111001111001111101100101001000011001000111011110001111212111112121212121211111221211212122221112212222211211122122121222122211111111111111111111", "positions_angstrom": [[9.522, 5.212, 6.656], [1.116, 10.161, 7.867], [8.882, 2.516, 6.65], [2.161, 8.687, 11.824], [2.77, 6.05, 5.824], [8.08, 4.924, 12.89], [8.828, 3.955, 5.873], [6.67, 3.954, 9.222], [2.35, 8.626, 5.942], [1.227, 9.735, 6.277], [0.45, 8.24, 13.422], [9.945, 6.454, 12.154], [7.623, 1.512, 6.383], [4.232, 8.453, 10.192], [9.323, 7.994, 6.596], [3.387, 4.501, 9.403], [2.025, 3.406, 5.562], [4.542, 7.228, 9.107], [2.175, 1.933, 7.612], [3.239, 9.556, 10.925], [8.476, 1.192, 10.789], [0.195, 1.408, 9.358], [9.112, 9.792, 14.772], [5.944, 7.46, 8.288], [6.15, 8.318, 6.908], [3.868, 10.466, 12.139], [9.378, 8.434, 13.919], [9.809, 8.081, 9.661], [2.666, 0.235, 9.867], [8.635, 5.38, 8.024], [1.447, 2.0, 6.155], [6.76, 9.725, 11.122], [6.061, 1.925, 11.028], [7.598, 8.361, 11.48], [9.405, 4.964, 11.912], [1.766, 4.563, 11.985], [1.71, 0.561, 5.434], [4.241, 3.163, 9.775], [6.752, 7.196, 12.243], [3.375, 7.465, 6.392], [9.518, 6.581, 5.814], [7.128, 0.753, 11.609], [7.717, 8.217, 6.488], [4.352, 5.769, 9.761], [3.365, 7.484, 8.018], [2.111, 4.739, 6.538], [0.904, 7.418, 11.991], [8.258, 4.146, 8.999], [6.875, 0.624, 7.549], [3.033, 4.495, 7.833], [9.944, 7.774, 8.102], [6.841, 0.998, 13.173], [0.241, 4.053, 12.256], [5.924, 9.937, 7.001], [8.842, 2.826, 8.247], [9.919, 9.638, 10.036], [4.935, 7.755, 5.937], [0.576, 4.932, 7.036], [10.242, 9.147, 5.908], [0.615, 7.444, 10.353], [9.29, 0.519, 9.538], [5.765, 2.67, 9.611], [5.98, 1.523, 8.541], [8.314, 7.669, 10.192], [7.269, 6.237, 13.493], [8.933, 4.45, 10.438], [8.698, 8.913, 12.508], [1.67, 0.915, 8.765], [10.326, 1.927, 6.278], [8.086, 10.448, 8.394], [2.107, 4.442, 10.388], [5.988, 5.826, 14.355], [5.266, 8.224, 19.904], [0.007, 6.576, 18.511], [1.462, 4.558, 24.561], [10.278, 10.236, 16.377], [8.468, 6.003, 23.031], [2.955, 1.176, 18.661], [8.61, 0.961, 20.969], [10.059, 7.204, 20.395], [3.143, 3.766, 18.502], [9.3, 1.578, 16.319], [6.711, 2.167, 22.555], [10.302, 2.421, 20.31], [1.456, 2.114, 24.499], [8.647, 9.594, 17.457], [3.211, 3.41, 24.138], [1.542, 3.586, 20.506], [6.712, 3.417, 24.142], [2.899, 9.162, 20.052], [4.966, 9.809, 24.558], [3.339, 2.458, 20.25], [10.209, 7.41, 22.54], [3.432, 7.306, 20.391], [8.174, 8.147, 19.692], [1.449, 6.303, 20.776], [8.665, 10.068, 19.386], [1.476, 10.264, 19.354], [6.716, 10.137, 22.745], [8.468, 9.815, 24.556], [6.701, 2.012, 20.434], [3.216, 4.881, 22.746], [8.321, 3.066, 19.596], [6.663, 6.833, 20.293], [10.212, 10.136, 22.734], [4.854, 1.02, 20.886], [3.21, 2.16, 22.55], [1.633, 5.284, 16.688], [4.966, 0.752, 23.036], [10.215, 8.664, 24.124], [1.463, 0.748, 23.023], [10.204, 2.164, 22.544], [8.51, 5.998, 20.937], [1.3, 0.603, 15.359], [10.462, 9.137, 20.128], [8.464, 2.122, 24.507], [4.966, 6.0, 23.034], [5.259, 3.274, 19.843], [3.217, 8.662, 24.128], [6.726, 7.415, 22.549], [3.219, 7.408, 22.545], [3.217, 10.133, 22.737], [4.96, 4.561, 24.566], [2.871, 7.66, 15.453], [0.097, 3.539, 18.458], [1.465, 7.367, 24.493], [1.436, 1.105, 20.893], [1.538, 7.293, 16.902], [1.532, 4.944, 18.862], [8.475, 7.371, 24.506], [6.714, 4.888, 22.752], [1.399, 9.393, 17.525], [8.463, 0.756, 23.029], [1.464, 5.995, 23.027], [8.741, 3.089, 17.52], [4.958, 2.118, 24.511], [6.794, 2.506, 17.161], [4.97, 7.368, 24.504], [8.465, 4.565, 24.563], [10.214, 4.882, 22.742], [4.902, 5.96, 20.942], [6.72, 8.665, 24.134], [10.211, 3.411, 24.134], [1.466, 9.809, 24.548], [7.072, 0.591, 15.641], [8.343, 7.182, 14.4], [6.872, 0.479, 19.153], [10.39, 7.995, 15.969], [8.417, 7.014, 17.052], [2.651, 9.676, 14.214], [3.657, 5.66, 14.496], [4.848, 9.992, 18.548], [1.958, 6.163, 12.419], [4.109, 3.857, 15.716], [2.474, 2.436, 16.425], [2.822, 6.709, 18.565], [5.459, 4.292, 17.687], [3.896, 1.118, 14.865], [8.396, 4.803, 16.726], [4.529, 2.064, 13.026], [5.725, 9.679, 16.546], [2.864, 3.834, 12.919], [6.62, 6.14, 18.464], [10.235, 0.93, 18.831]]}, "structure_after_r2SCAN": {"cell_angstrom": [10.5, 10.5, 30.0], "elements": "Si O Si O O O O O O Si O O O O Si Si O Si O Si O O O O Si O Si Si O O Si O O Si Si Si O O O Si O Si O O O Si Si Si Si O O O O O O O O O O O Si Si O O Si O O Si O O O O O O O Hf Hf O O Hf O O O Hf O O Hf O Hf O O Hf O Hf O O Hf Hf O O Hf O O Hf O O O O Hf Hf Hf O O O O O Hf O Hf O O O O O O O O Hf Hf O O O Hf Hf Hf O O O O O O Hf Hf O Pr O O O Pr La La Pr O O La O La O O Pr O O O O", "tags": "00010100001101010001111001111001111101100101001000011001000111011110001111212111112121212121211111221211212122221112212222211211122122121222122211111111111111111111", "positions_angstrom": [[9.522, 5.212, 6.656], [1.116, 10.161, 7.867], [8.882, 2.516, 6.65], [2.312, 8.549, 11.678], [2.77, 6.05, 5.824], [8.083, 4.838, 12.814], [8.828, 3.955, 5.873], [6.67, 3.954, 9.222], [2.35, 8.626, 5.942], [1.227, 9.735, 6.277], [0.574, 8.225, 13.222], [10.038, 6.341, 12.146], [7.623, 1.512, 6.383], [4.353, 8.511, 10.117], [9.323, 7.994, 6.596], [3.384, 4.482, 9.393], [2.025, 3.406, 5.562], [4.542, 7.228, 9.107], [2.175, 1.933, 7.612], [3.313, 9.553, 10.853], [8.483, 1.178, 10.781], [0.196, 1.383, 9.367], [9.22, 9.68, 14.578], [5.944, 7.46, 8.288], [6.15, 8.318, 6.908], [3.924, 10.451, 12.078], [9.534, 8.207, 13.902], [9.801, 8.046, 9.663], [2.694, 0.229, 9.83], [8.635, 5.38, 8.024], [1.447, 2.0, 6.155], [6.814, 9.674, 11.143], [6.065, 1.9, 11.053], [7.621, 8.272, 11.47], [9.442, 4.88, 11.892], [1.767, 4.409, 11.894], [1.71, 0.561, 5.434], [4.26, 3.167, 9.76], [6.703, 7.1, 12.161], [3.375, 7.465, 6.392], [9.518, 6.581, 5.814], [7.149, 0.711, 11.593], [7.717, 8.217, 6.488], [4.298, 5.784, 9.787], [3.365, 7.484, 8.018], [2.111, 4.739, 6.538], [0.997, 7.314, 11.894], [8.258, 4.146, 8.999], [6.875, 0.624, 7.549], [3.033, 4.495, 7.833], [9.944, 7.774, 8.102], [6.91, 0.929, 13.172], [0.249, 3.924, 12.234], [5.924, 9.937, 7.001], [8.842, 2.826, 8.247], [9.909, 9.603, 10.046], [4.935, 7.755, 5.937], [0.576, 4.932, 7.036], [10.242, 9.147, 5.908], [0.62, 7.378, 10.294], [9.296, 0.486, 9.541], [5.774, 2.659, 9.63], [5.98, 1.523, 8.541], [8.308, 7.604, 10.15], [7.23, 6.131, 13.393], [8.979, 4.408, 10.409], [8.77, 8.685, 12.476], [1.67, 0.915, 8.765], [10.326, 1.927, 6.278], [8.086, 10.448, 8.394], [2.049, 4.349, 10.29], [5.99, 5.684, 14.299], [5.409, 7.964, 19.703], [0.108, 6.252, 18.078], [1.613, 4.192, 24.13], [10.411, 10.221, 16.084], [8.618, 5.637, 22.6], [3.144, 0.829, 18.258], [8.777, 0.637, 20.546], [10.185, 6.855, 19.949], [3.31, 3.483, 18.119], [9.411, 1.46, 15.969], [6.861, 1.802, 22.124], [10.482, 2.087, 19.893], [1.607, 1.749, 24.067], [8.861, 9.374, 17.116], [3.362, 3.045, 23.706], [1.7, 3.247, 20.097], [6.863, 3.052, 23.71], [3.066, 8.822, 19.601], [5.116, 9.443, 24.126], [3.536, 2.129, 19.832], [10.36, 7.044, 22.109], [3.572, 6.969, 19.978], [8.298, 7.812, 19.251], [1.576, 5.94, 20.356], [8.841, 9.736, 19.029], [1.646, 9.921, 18.933], [6.866, 9.772, 22.313], [8.619, 9.449, 24.124], [6.859, 1.691, 19.99], [3.366, 4.516, 22.314], [8.523, 2.768, 19.234], [6.774, 6.517, 19.932], [10.363, 9.771, 22.302], [5.016, 0.688, 20.452], [3.361, 1.794, 22.118], [1.86, 5.008, 16.207], [5.116, 0.386, 22.604], [10.366, 8.298, 23.692], [1.614, 0.383, 22.591], [10.355, 1.798, 22.112], [8.638, 5.665, 20.508], [1.434, 0.511, 15.034], [10.629, 8.782, 19.711], [8.614, 1.756, 24.076], [5.116, 5.634, 22.603], [5.432, 2.942, 19.4], [3.368, 8.297, 23.696], [6.876, 7.05, 22.118], [3.37, 7.043, 22.114], [3.368, 9.768, 22.306], [5.11, 4.195, 24.134], [2.879, 7.44, 15.19], [0.286, 3.235, 18.005], [1.616, 7.001, 24.062], [1.577, 0.746, 20.47], [1.446, 7.001, 16.527], [1.695, 4.644, 18.491], [8.626, 7.006, 24.074], [6.865, 4.522, 22.32], [1.483, 9.091, 17.082], [8.614, 0.39, 22.598], [1.615, 5.629, 22.596], [8.859, 2.969, 17.17], [5.109, 1.752, 24.08], [6.953, 2.181, 16.886], [5.121, 7.002, 24.072], [8.615, 4.2, 24.131], [10.365, 4.516, 22.31], [5.026, 5.598, 20.515], [6.871, 8.299, 23.702], [10.362, 3.046, 23.702], [1.617, 9.443, 24.117], [7.212, 0.205, 15.5], [8.276, 7.059, 14.283], [7.022, 0.124, 18.756], [10.343, 7.669, 15.498], [8.059, 7.066, 16.692], [2.795, 9.466, 14.031], [3.632, 5.463, 14.32], [5.027, 9.607, 18.2], [2.021, 6.013, 12.311], [4.315, 3.429, 15.199], [2.601, 2.202, 16.153], [2.899, 6.418, 18.161], [5.67, 4.02, 17.173], [4.24, 0.656, 14.964], [8.274, 4.681, 16.537], [4.673, 1.973, 13.182], [6.316, 8.8, 16.457], [2.886, 3.623, 12.751], [6.508, 5.958, 18.082], [10.426, 0.602, 18.39]]}, "notes_on_the_results": {"known_limit": "Where our DFT code holds a lanthanide's 4f shell in the core, it uses pslibrary's PAW files with an added f projector. That projector was set by agreement with VASP, so a repeat in VASP isn't wholly independent. "}, "run_times": ["melt and quench of 2 cells with the learned potential PET-MAD, 64 runs (164 atoms): 2,612 to 6,873 s each on 4 vCPUs (AMD EPYC, Intel Xeon).", "r²SCAN relaxation in our DFT code, 126 runs (164 atoms): 172 to 1,145 s each on 16 vCPUs (AMD EPYC, Intel Xeon).", "HSE06 single point in our DFT code, 4 runs (164 atoms): 485 to 807 s each on 16 vCPUs (AMD EPYC, Intel Xeon)."]}